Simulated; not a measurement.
{"formula": "Sc2WO6", "space_group": "P321", "property": "Seebeck coefficient against doping and temperature", "of": {"carriers": "electrons"}, "method": {"name": "Boltzmann equation at a constant relaxation time, on r²SCAN's bands with spin–orbit coupling", "program": "The DFT code and BoltzTraP2 26.3.1", "known_error": "In our only tests with gaps over 1 eV in r²SCAN, on three oxides and TiCoSb, whose gaps reach 2.2 eV, it fell short of all 14 measured coefficients, typically by a third."}, "notes": ["BoltzTraP2 interpolated the bands from 43 k-points that symmetry leaves distinct, and misses further points near the edges by about 4 meV.", "Each mass is that of one parabolic band with as many electrons and the same conductivity or Seebeck coefficient.", "The values without an axis are for grains of all orientations side by side.", "While one sign of carrier conducts, the coefficient depends on how the relaxation time changes with energy, and not on its length. The second set of values has scattering in proportion to the density of states, which in doped crystals missed measurements by more, nearly always falling short, and sometimes had the wrong sign.", "The highest power factor is sought among the dopings of 10¹⁷ to 10²¹ per cm³ that give the coefficient the carriers' own sign, and leave the Fermi level within 0.5 eV of the gap.", "Doping only moves the Fermi level in the static crystal's bands, which is crude at 10²¹ per cm³. Phonon drag and polarons are left out, and whether the crystal can be so doped or so heated isn't calculated.", "The remaining notes are on the crystal's structure and ground state.", "In a wide-gap oxide of Ti, V, Nb, Ta, Mo or W, the gap in r²SCAN is typically 0 to 15% below the measured edge of absorption, by our tests."], "values": {"net_doping_per_cm3": [1e+18, 1e+19, 1e+20, 1e+21], "seebeck_coefficient_microvolt_per_K": {"300 K": [-598, -399, -204, -39], "600 K": [-674, -476, -279, -101], "900 K": [-730, -532, -335, -150]}, "seebeck_coefficient_with_scattering_by_density_of_states_microvolt_per_K": {"300 K": [-556, -357, -161, 16], "600 K": [-622, -424, -226, -34], "900 K": [-673, -475, -277, -82]}, "seebeck_coefficient_by_axis_microvolt_per_K": {"a": {"300 K": [-604, -406, -209, -26], "600 K": [-668, -470, -272, -84], "900 K": [-720, -521, -324, -135]}, "c": {"300 K": [-588, -390, -198, -58], "600 K": [-682, -484, -289, -120], "900 K": [-744, -546, -349, -165]}}, "conductivity_over_relaxation_time_1e18_per_ohm_m_s": {"300 K": [0.0099, 0.099, 0.97, 6.1], "600 K": [0.0068, 0.068, 0.65, 4.4], "900 K": [0.0043, 0.043, 0.42, 3.2]}, "conductivity_over_relaxation_time_by_axis_1e18_per_ohm_m_s": {"a": {"300 K": [0.0085, 0.085, 0.85, 5.3], "600 K": [0.0058, 0.058, 0.56, 3.6], "900 K": [0.0035, 0.035, 0.34, 2.5]}, "c": {"300 K": [0.013, 0.13, 1.2, 7.8], "600 K": [0.0087, 0.087, 0.84, 6.1], "900 K": [0.0058, 0.058, 0.57, 4.6]}}, "fermi_level_above_the_conduction_band_bottom_eV": {"300 K": [-0.12, -0.06, 0.0, 0.12], "600 K": [-0.3, -0.19, -0.06, 0.09], "900 K": [-0.52, -0.34, -0.16, 0.04]}, "conductivity_mass_in_electron_masses": {"300 K": [2.9, 2.9, 2.9, 4.6], "600 K": [4.1, 4.2, 4.3, 6.3], "900 K": [6.6, 6.6, 6.8, 8.8]}, "seebeck_mass_in_electron_masses": {"300 K": [2.2, 2.2, 2.2, 1.3], "600 K": [2.0, 2.0, 2.0, 1.8], "900 K": [2.1, 2.1, 2.1, 2.0]}, "highest_power_factor_over_relaxation_time_1e10_W_per_m_K2_s": {"300 K": 4.3, "600 K": 6.4, "900 K": 7.6}, "doping_at_that_power_factor_per_cm3": {"300 K": 2e+20, "600 K": 3e+20, "900 K": 6e+20}, "seebeck_coefficient_at_that_power_factor_microvolt_per_K": {"300 K": -164, "600 K": -185, "900 K": -187}, "gap_of_these_bands_eV": 3.43}, "structure": {"cell": {"a": 8.737, "c": 4.773}, "sites": [["Sc", "3e", 0.3665, 0, 0], ["Sc", "3f", 0.7027, 0, 0.5], ["W", "1a", 0, 0, 0], ["W", "2d", "1/3", "2/3", 0.4995], ["O", "6g", 0.0891, 0.2094, 0.2226], ["O", "6g", 0.1245, 0.5805, 0.2746], ["O", "6g", 0.2229, 0.4568, 0.7248]], "relaxed_in": "r²SCAN", "starting_structure": "a guess, made by putting other elements into another crystal's structure, and relaxing or resizing it with learned potentials"}, "ground_state": {"method": "r²SCAN", "program": "dft", "energy_above_hull_meV_per_atom": 0, "magnetic_order": "none"}, "notes_on_the_results": {"notes": ["The bands have a gap of 3.43 eV, against a gap of 3.49 eV without spin–orbit coupling.", "Within 0.3 eV of their bottom, the conduction bands have minima at Γ (one valley) and at K (2 valleys, in one spin–orbit branch, 0.21 eV higher). Valleys with a barrier of under 15 meV between them count as one. Where the coupling parts the spins, a valley that is named for a point may lie beside it."]}, "run_times": {"this_property": ["r²SCAN+SOC single point with band energies, 2 runs (27 atoms, 36 k-points): 36 s (bands at 27 k-points) and 55 s (bands at 56 k-points) on 16 vCPUs (AMD EPYC).", "BoltzTraP2, band interpolation and Boltzmann transport (27 atoms, 54 bands, 43 irreducible k-points): 7 s on 4 vCPUs (AMD EPYC).", "BoltzTraP2, band interpolation and search for valleys (27 atoms, 54 bands, 43 irreducible k-points): 2 s on 4 vCPUs (AMD EPYC).", "Together these used 25 vCPU-minutes."]}}